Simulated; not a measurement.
{"step": "OSiO* → SiO* + O*", "face": "RuAl(100)", "about": "Part of a survey of atoms and small clusters of C, B, Si and P, some with N or O, which a precursor or co-reactant might leave in the thermal atomic layer deposition of RuAl on itself. The slab was cut from the crystal at rev-vdW-DF2's lattice (a = 2.993 Å), and is 8.8 Å thick, with its lowest 57% of atoms held and Al outermost. In rev-vdW-DF2 it had the lowest surface energy of 8 endings of 5 low-index faces that aren't polar, each in its smallest cell, at chemical potentials midway between those of the film's equilibria with its two neighbouring solids. In rev-vdW-DF2's tests of this slab with Cl, CO and an adatom, a finer k-mesh than the energies' moved an energy of adsorption by up to 0.02 eV (0.9%), a wider cell (where the site was the same) by 0.02 eV (0.9%), and more held layers by 0.02 eV (1.2%), where the percentages are of those energies' mean size.", "method": "Plane-wave PAW DFT in our DFT code. rev-vdW-DF2 made the structures and vibrations, from starts that learned potentials proposed, and r²SCAN+rVV10, optB88-vdW and RPBE are single points on those structures. optB88-vdW is close kin to rev-vdW-DF2, so their agreement shows little, and RPBE has no dispersion, so it binds large fragments too weakly. A star marks what is adsorbed. Each fragment is alone in its cell on a clean face, where a film that grows is crowded and rough. Energies are electronic, with no zero-point energy unless they say so. The slab is Al48Ru36, with its lowest 48 atoms held, in a cell of 1.07 nm² by 25 Å, with a dipole correction. Its k-mesh is 2×2 shifted for structures and 3×3 for energies, which are extrapolated from a Gaussian smearing of 0.2 eV. Each energy had a search for lower electronic states. rev-vdW-DF2's also tested for a magnet, and the other methods have spin only where it found one. Wavenumbers are with the slab held still, so by the reduced mass the stretch of a bond to one of its atoms is too low, by up to about half where that atom is much the lighter. Reactants and products are each at their lowest found, and apart, from runs that aren't among those timed here. Atoms count as bonded within 1.22 times the sum of their covalent radii plus 0.1 Å, and hollows of different stacking aren't told apart.", "search": "The learned potential PET-MAD began 18 scans and 40 guesses with the bonds half made, and refined the lowest, which it also tried at 24 other places. Another learned potential climbed from 32 copies of the lowest tops. DFT tried 3 of the lowest paths, and a lower one may exist. Moves between sites and conformers are taken to be faster than the step. One calculator jumped between all these structures, which is the likely cause of any warning on its trajectory's energy.", "known_errors": ["Against 15 barriers of small molecules on Ru, Rh, Ir and NiAl, derived from measurements (three are those of functionals that match molecular beams, one of them RPBE), the mean absolute error was 0.41 eV (46% of the mean size) in rev-vdW-DF2, 0.50 (55%) in r²SCAN+rVV10, 0.35 (39%) in optB88-vdW and 0.16 (18%) in RPBE. On average rev-vdW-DF2 put the 7 from the gas 0.56 eV (77%) too low, the 5 splittings on the surface 0.29 eV (31%) too low and the 3 recombinations 0.28 eV (22%) too high. In rev-vdW-DF2, 29 differences between them of over 0.2 eV (0.87 on average) were 58% off, and 86% had the right sign. So rev-vdW-DF2 missed our pass mark (0.2 eV and 25%, with differences under 50% off and 85% right in sign). RPBE met it. Trends between faces are barely tested. No measured case had a halogen, a precursor or a large ligand, or was on Mo or a silicide.", "No measured case had B, Si, P, a bare cluster or a C–C scission, and the error in an energy of formation grows with each atom.", "A random 162 steps were searched again on PET-MAD alone, about three times as hard and from another seed. In rev-vdW-DF2 its top was over 0.1 eV lower (about 14% of a typical barrier) in 24, and that much higher in 11. Only 10 of the lower ones were converged saddles that lead to the products, and those were at most 0.5 eV lower.", "As a test of the program alone, VASP made r²SCAN+rVV10 single points on the same structures for 1099 steps of smaller fragments without spin. Its barriers differed from our DFT code's by a mean 0.004 eV (0.6% of their mean size), and by at most 0.03."], "outcome": "The top is a saddle that was converged on DFT's forces, with a negative curvature along its mode. DFT relaxations from its two sides gave the structures before and after it. Those could stop at 0.05 eV/Å, so either may be a shelf and no true minimum.", "top_above_the_reactants_eV": {"rev-vdW-DF2": 1.37, "r²SCAN+rVV10": 1.54, "optB88-vdW": 1.39, "RPBE": 1.42, "range": "0.17 eV, 12% of their mean size (0.17 eV without RPBE)"}, "reaction_energy_eV": {"rev-vdW-DF2": 0.91, "r²SCAN+rVV10": 1.07, "optB88-vdW": 0.96, "RPBE": 0.91, "range": "0.16 eV, 17% of their mean size (0.16 eV without RPBE)", "signs": "agree"}, "rates": {"about": "By transition-state theory, at kT/h over the highest in free energy of the top and the two sides, with no tunnelling, diffusion or count of equivalent paths. Where two fragments meet, a constant is per site, and is to be multiplied by both coverages. The adsorbate's atoms vibrate harmonically on a rigid slab, with imaginary modes and those under 50 cm⁻¹ raised to that, which understates the entropy of what is loosely bound.", "°C": [200, 300, 400], "forward": {"rev-vdW-DF2_zero_point_change_to_the_top_eV": -0.03, "rev-vdW-DF2_prefactor_over_the_top_at_300_°C_per_s": "2.1e+12", "log10_rate_constant_per_s": {"rev-vdW-DF2": [-2.1, 0.5, 2.2], "r²SCAN+rVV10": [-3.8, -1.0, 1.0], "optB88-vdW": [-2.2, 0.3, 2.1], "RPBE": [-2.6, 0.1, 1.9], "range": [1.7, 1.5, 1.2], "range_without_RPBE": [1.7, 1.5, 1.2]}}, "backward": {"rev-vdW-DF2_zero_point_change_to_the_top_eV": 0.0, "rev-vdW-DF2_prefactor_over_the_top_at_300_°C_per_s": "7.0e+12", "log10_rate_constant_per_s": {"rev-vdW-DF2": [7.9, 8.8, 9.4], "r²SCAN+rVV10": [7.9, 8.8, 9.4], "optB88-vdW": [8.3, 9.1, 9.6], "RPBE": [7.4, 8.4, 9.1], "range": [0.9, 0.7, 0.5], "range_without_RPBE": [0.4, 0.3, 0.2]}}}, "in_rev-vdW-DF2": {"apart": {"OSiO*": "O to 1 Al (×2)", "O*": "O to 2 Al", "SiO*": "O to 2 Al; Si to 4 Al"}, "along_the_path": {"before": {"eV_against_the_top_on_the_structures_mesh": -1.31, "parting_Si2–O3_Å": 1.72, "bonded": "O to 1 Al; Si to 3 Al; O to 2 Al"}, "top": {"eV_against_the_top_on_the_structures_mesh": 0.0, "parting_Si2–O3_Å": 3.31, "bonded": "O to 1 Al; Si to 2 Al; O to 2 Al"}, "after": {"eV_against_the_top_on_the_structures_mesh": -0.23, "parting_Si2–O3_Å": 4.21, "bonded": "O to 1 Al; Si to 3 Al; O to 2 Al"}}, "at_the_top": {"bonds_to_the_slab_Å": {"O1–Al(s)": [1.81], "Si2–Al(s)": [2.59, 2.78], "O3–Al(s)": [1.78, 1.79]}, "own_bonds_Å": {"O1–Si2": 1.62}, "bader_charge_e": -2.51, "bader_charges_e": {"O1": -1.64, "Si2": 0.73, "O3": -1.59}, "work_function_eV": {"clean": 3.36, "with_it": 4.17}, "largest_move_of_a_slab_atom_Å": 0.21, "wavenumbers_cm-1": "90i 102 146 170 202 464 494 524 862", "structure_Å": "O1 0.00 0.00 1.98; Si2 -1.21 1.05 2.27; O3 -2.75 -1.72 1.31; Al(s) 0.14 -0.21 0.19; Al(s) -2.43 1.47 0.03; Al(s) -3.95 -1.09 0.16; Al(s) -1.69 -2.61 0.17"}}, "run_times": ["a search for a fragment's poses with the learned potential PET-MAD (87 atoms): 472 s on 16 vCPUs (Intel Xeon).", "a search for a step's saddles with the learned potential PET-MAD (87 atoms): 625 s on 16 vCPUs (AMD EPYC).", "rev-vdW-DF2 search for a saddle and its ends in our DFT code, with the learned potential PET-MAD choosing the steps, 2 runs (87 atoms): 648 to 699 s each on 16 vCPUs (Intel Xeon).", "rev-vdW-DF2 relaxation of a slab in our DFT code (84 atoms): 28 s on 16 vCPUs (AMD EPYC).", "rev-vdW-DF2 single point on a slab in our DFT code, with a search for lower electronic states, 3 runs (84 to 87 atoms): 19 to 256 s each on 16 vCPUs (AMD EPYC).", "r²SCAN+rVV10 single point on a slab in our DFT code, with a search for lower electronic states, 2 runs (84 to 87 atoms): 89 to 146 s each on 16 vCPUs (AMD EPYC).", "optB88-vdW single point on a slab in our DFT code, with a search for lower electronic states, 2 runs (84 to 87 atoms): 42 to 48 s each on 16 vCPUs (AMD EPYC).", "RPBE single point on a slab in our DFT code, with a search for lower electronic states, 2 runs (84 to 87 atoms): 21 to 90 s each on 16 vCPUs (AMD EPYC, Intel Xeon).", "searches for saddles and their ends with a learned potential, and not DFT (87 atoms): 15 s on one shared H100.", "rev-vdW-DF2 force constants of an adsorbate by finite differences in our DFT code (87 atoms): 446 s on 16 vCPUs (Intel Xeon)."]}